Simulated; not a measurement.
{"formula": "Li5AlS4", "space_group": "P2_1/m", "property": "relaxed structure and formation energy", "method": {"name": "r²SCAN", "program": "dft", "known_error": "On compounds other than oxides and halides in our tests, it missed measured formation enthalpies by 0.06 eV per atom and volumes by 1.6% on average. Its competing phases and elements may have used any of our builds. Put on one zero, their energies agreed within 0.13 meV per atom in nine of ten, but about one magnetic run in fifty ended in another state."}, "notes": ["A learned potential took the relaxation's first steps, and DFT finished it. No distortion of lower symmetry was looked for, except any that an order of spins or orbitals brings, so the crystal may be unstable against one.", "The hull is built from a list of measured and predicted phases of these elements, in the same method. Most of those were relaxed by a learned potential and then loosely by DFT, which in a few left the potential's cell as it was.", "A label such as Li1 counts that element's sites, in the structure's order.", "The formation energy is relative to bcc Li, fcc Al and orthorhombic S₈.", "The gap in r²SCAN is typically 20 to 30% too narrow, by our tests."], "structure": {"cell": {"a": 6.227, "b": 7.785, "c": 6.867, "beta": 90.76}, "sites": [["Li", "2a", 0, 0, 0], ["Li", "2e", 0.0159, 0.25, 0.4642], ["Li", "2e", 0.3446, 0.25, 0.8347], ["Li", "4f", 0.354, 0.5154, 0.3343], ["Al", "2e", 0.6322, 0.25, 0.1739], ["S", "2e", 0.2687, 0.25, 0.175], ["S", "2e", 0.7522, 0.25, 0.8676], ["S", "4f", 0.243, 0.5147, 0.6697]], "relaxed_in": "r²SCAN", "before_relaxation": {"source": "a calculated one from the Open Quantum Materials Database", "space_group": "P2_1/m", "cell": {"a": 6.145, "b": 7.783, "c": 6.806, "beta": 90.49}, "sites": [["Li", "2a", 0, 0, 0], ["Li", "2e", 0.0149, 0.25, 0.4735], ["Li", "2e", 0.3453, 0.25, 0.8326], ["Li", "4f", 0.3534, 0.5137, 0.3341], ["Al", "2e", 0.6342, 0.25, 0.1725], ["S", "2e", 0.2652, 0.25, 0.1744], ["S", "2e", 0.7565, 0.25, 0.8624], ["S", "4f", 0.2398, 0.5139, 0.67]]}}, "values": {"formation_energy_eV_per_atom": -1.491, "energy_above_hull_meV_per_atom": 10, "cohesive_energy_eV_per_atom": 3.82, "band_gap_eV": 4.2, "gap_is_direct": false, "least_direct_gap_eV": 4.35, "density_g_per_cm3": 1.89, "volume_Å3_per_atom": 16.64, "magnetic_order": "none", "dimensions_of_bonding": 3, "is_polar": false, "nearest_neighbours_Å": {"Al–S": 2.24, "Li–S": 2.38}, "neighbours": {"Li1": "6 S (2 at 2.64, 2 at 2.75 and 2 at 2.82 Å) [LiS₆ octahedron, angles 86 to 94°]", "Li2": "5 S (1 at 2.55, 2 at 2.60 and 2 at 2.86 Å) [LiS₅ square pyramid; 1 more S at 3.24 Å]", "Li3 and Li4": "4 S at 2.38 to 2.55 Å [LiS₄ tetrahedron, angles 97 to 118°]", "Al": "4 S (1 at 2.24 and 3 at 2.26 Å) [AlS₄ tetrahedron]", "S1 and S3": "1 Al at 2.26 Å and 6 Li at 2.39 to 2.86 Å", "S2": "1 Al at 2.24 Å and 5 Li (2 at 2.38, 1 at 2.55 and 2 at 2.64 Å)"}, "shortest_distances_of_other_pairs_Å": {"Li–Li": 2.87, "Li–Al": 2.92}, "lowest_mixture_of_other_formulas": [{"formula": "Li2S", "space_group": "Fm-3m", "share_of_atoms": 0.6, "formation_energy_eV_per_atom": -1.511, "structure_is_from": "the Materials Project"}, {"formula": "LiAlS2", "space_group": "Pna2_1", "share_of_atoms": 0.4, "formation_energy_eV_per_atom": -1.475, "structure_is_from": "the Materials Project"}], "energy_above_that_mixture_meV_per_atom": 6}, "notes_on_the_results": {"notes": ["Through its 4 to 6 S, each Li shares edges with 4 to 8 Li and 1 to 2 Al, and corners with 9 to 12 Li (Li–S–Li 81 to 163°) and 2 to 3 Al. Through its 4 S, Al shares edges with 6 Li, and corners with 11 Li.", "The crystal lies 10 meV per atom above another structure of this formula, one built by analogy with a form of Li₅AlO₄, in space group Pmmn. That structure has a formation energy of −1.500 eV per atom and 17.9 Å³ per atom, and is listed with 20 atoms in its primitive cell. On its own mesh of k-points, that structure's gap is 4.2 eV in r²SCAN.", "The relaxed crystal is itself among the listed phases, one from OQMD.", "No moments survive from a start with parallel spins.", "The band gap is indirect, from Γ to the zone-boundary point k = (0, 0, 0.5). The least direct gap lies at the zone-boundary point k = (0, 0, 0.5). Here k is in the reciprocal axes of the conventional cell."]}, "run_times": {"relaxation_and_ground_state": ["r²SCAN single point (20 atoms, 36 k-points, spin-polarised): 24 s on 4 vCPUs (Intel Xeon Platinum 8259CL).", "r²SCAN single point (20 atoms, 108 k-points): 3 s on one H100 GPU.", "r²SCAN relaxation (20 atoms, 36 k-points, 4 steps): 9 s on 4 vCPUs (Intel Xeon 6975P-C).", "r²SCAN single point with band energies, 2 runs (20 atoms, 36 k-points): 6 s (bands at 10 k-points) and 21 s (bands at 74 k-points) on 4 vCPUs (Intel Xeon 6975P-C).", "Together these used 4.0 vCPU-minutes and 3 s of an H100."]}}